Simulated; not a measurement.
{"step": "Ru(EtCp)(dmpd)* → Ru(cyclo[C(CH2CH3)CCHCHCH])(dmpd)* + H*", "covered_by": "CO*, 10 in the cell, or 5.9 a nm²", "abbreviations": {"dmpd": "2,4-dimethylpentadienyl, C7H11", "EtCp": "ethylcyclopentadienyl, C7H9"}, "face": "Ru(10-15)", "about": "Part of a network of reactions for the thermal atomic layer deposition of Ru on itself. The slab was cut from the crystal at rev-vdW-DF2's lattice (a = 2.711, c = 4.276 Å), and is 7.2 Å thick, with its lowest 50% of atoms held. It has narrow (0001) terraces, between steps of both close-packed sorts. In rev-vdW-DF2's tests of this slab with Cl, CO and an adatom, a finer k-mesh than the energies' moved an energy of adsorption by up to 0.01 eV (0.6%), a wider cell (where the site was the same) by 0.01 eV (0.6%), and more held layers by 0.13 eV (7.0%), where the percentages are of those energies' mean size.", "method": "Plane-wave PAW DFT in our DFT code. rev-vdW-DF2 made the structures and vibrations, from starts that learned potentials proposed, and r²SCAN+rVV10, optB88-vdW and RPBE are single points on those structures. optB88-vdW is close kin to rev-vdW-DF2, so their agreement shows little. RPBE has no dispersion, so it binds large fragments too weakly, to the slab and to each other. A star marks what is adsorbed. Energies are electronic, with no zero-point energy unless they say so. PET-MAD ran with D3 dispersion. The slab is Ru100, with its lowest 50 atoms held, in a cell of 1.69 nm² by 25 Å, with a dipole correction. Its k-mesh is 2×2 shifted for structures and 2×2 shifted for energies, which are extrapolated from a Gaussian smearing of 0.2 eV. Each energy had a search for lower electronic states. rev-vdW-DF2's also tested for a magnet, and the other methods have spin only where it found one. In a bond or a structure the slab's atoms are marked (s) and the layer's (l), and z is from the slab's highest atom under the layer alone. Atoms count as bonded within 1.22 times the sum of their covalent radii plus 0.1 Å, and hollows of different stacking aren't told apart. Wavenumbers are with the slab held still, so by the reduced mass the stretch of a bond to one of its atoms is too low, by up to about half where that atom is much the lighter. The layer is held still too, so the stretch of a heavy atom's bond to one of its light atoms can be several times too low. The layer's copies are spectators, and whatever the equation names is added to them. Every structure has that same count, which stay whole on the slab but are arranged anew, and its energy is taken against the layer alone, as its own search arranged it, which needn't be the lowest way. What is added can squeeze the spectators into the rest of a small cell, which can cost more than on a wide face at this coverage. Only a metal atom that is added, bare or in a complex, may bond to spectators, and not if one of its ligands is their like. Any other bond to one counts as another species, and so as another step. Whether such a layer would form, or last at a process's temperature, isn't tested here. Each reactant and product is at its lowest found, in a cell of its own with the whole layer. But Ru(EtCp)(dmpd)* was sought by landing the free molecule, so a lower form may lie behind a barrier. A path may pass through such a form, and the values still count from the given one.", "the_layer_alone_in_rev-vdW-DF2": {"copies_by_their_bonds": {"C to 2 Ru": 10}}, "search": "The learned potential PET-MAD began 18 scans and 40 guesses with the bonds half made, tried tops in 64 further arrangements of the spectators, and refined the lowest. DFT tried 3 of its lowest paths, and a lower one may exist. Moves between sites, of the spectators too, are taken to be faster than the step.", "known_errors": ["Against 15 barriers of small molecules on Ru, Rh, Ir and NiAl, derived from measurements (three are those of functionals that match molecular beams, one of them RPBE), the mean absolute error was 0.41 eV (46% of the mean size) in rev-vdW-DF2, 0.50 (55%) in r²SCAN+rVV10, 0.35 (39%) in optB88-vdW and 0.16 (18%) in RPBE. On average rev-vdW-DF2 put the 7 from the gas 0.56 eV (77%) too low, the 5 splittings on the surface 0.29 eV (31%) too low and the 3 recombinations 0.28 eV (22%) too high. In rev-vdW-DF2, 29 differences between them of over 0.2 eV (0.87 on average) were 58% off, and 86% had the right sign. So rev-vdW-DF2 missed our pass mark (0.2 eV and 25%, with differences under 50% off and 85% right in sign). RPBE met it. Trends between faces are barely tested. No measured case had a halogen, a precursor or a large ligand, or was on Mo or a silicide.", "In all 26 whole reactions that were checked against tabulated enthalpies (of metal halides, carbonyls and RuO₄), all four methods put the way from the gaseous precursor to the film too far uphill, by a mean 1.6 to 1.9 eV a molecule (47% to 57% of the mean size). Their spread doesn't show this error, and how it's shared among the steps is unknown.", "That check is of clean faces. Among spectators only two values were checked, water's binding among O on Ru and CO's barrier to burning among O on Rh (with 0.44 of a layer, against the measured 0.5), and the mean absolute error was 0.18 eV (20% of the mean size) in rev-vdW-DF2, 0.33 (37%) in r²SCAN+rVV10, 0.18 (21%) in optB88-vdW and 0.27 (30%) in RPBE. These are too few for a pass.", "A lower arrangement may exist. A fragment that is no step's reactant has seldom had such a start.", "Of 161 random states and tops on covered faces, a search twice as long from another seed found one lower by over 0.1 eV for 29 (18%), by 1.12 eV at most, and only a higher one for 25. It found one for 1 of the 2 that had none.", "In 14 random cases with no spin in the narrower cells, VASP's r²SCAN+rVV10 gave the saddles' heights over their two ends within 0.008 eV of this program's on average (1.0% of their mean size), and 0.04 eV at worst."], "outcome": "The top is a saddle that was converged on DFT's forces, with a negative curvature along its mode. DFT relaxations from its two sides gave the structures before and after it. Those could stop at 0.05 eV/Å, so either may be a shelf and no true minimum.", "top_above_the_reactants_eV": {"covered": {"rev-vdW-DF2": 1.64, "r²SCAN+rVV10": 1.49, "optB88-vdW": 1.72, "RPBE": 1.64, "range": "0.23 eV, 14% of their mean size (0.23 eV without RPBE)"}}, "top_above_the_free_molecule_eV": {"covered": {"rev-vdW-DF2": -2.19, "r²SCAN+rVV10": -2.84, "optB88-vdW": -1.97, "RPBE": 2.46, "range": "5.30 eV, 224% of their mean size (0.87 eV without RPBE)", "signs": "differ, but only by RPBE's"}}, "rates": {"about": "By transition-state theory, at kT/h over the highest in free energy of the top and the two sides, with no tunnelling, diffusion or count of equivalent paths. Where two fragments meet, a constant is per site, and is to be multiplied by both coverages. The adsorbate's atoms vibrate harmonically on a rigid slab, with imaginary modes and those under 50 cm⁻¹ raised to that, which understates the entropy of what is loosely bound. They leave out the layer's own vibrations and the entropy of its arrangements. The products apart have no energy here, so no rise to them is counted.", "°C": [200, 300, 400], "forward": {"rev-vdW-DF2_zero_point_change_to_the_top_eV": -0.15, "rev-vdW-DF2_prefactor_over_the_top_at_300_°C_per_s": "3.6e+13", "log10_rate_constant_per_s": {"rev-vdW-DF2": [-2.4, 0.4, 2.4], "r²SCAN+rVV10": [-0.8, 1.8, 3.6], "optB88-vdW": [-3.3, -0.3, 1.9], "RPBE": [-2.4, 0.5, 2.5], "range": [2.5, 2.1, 1.7], "range_without_RPBE": [2.5, 2.1, 1.7]}}, "from_the_gas": {"about": "Of an ideal gas that is trapped at every collision, and then either leaves or takes this step, on 15 sites a nm². It assumes a free way to where the path begins, which may be a ready hole in the layer, so the real chance may be orders of magnitude lower.", "collisions_per_site_and_s_at_10_Pa": [4700.0, 4300.0, 4000.0], "log10_chance_per_collision_if_the_way_in_is_free": {"rev-vdW-DF2": [0.0, 0.0, 0.0], "r²SCAN+rVV10": [0.0, 0.0, 0.0], "optB88-vdW": [0.0, 0.0, 0.0], "RPBE": [-30.2, -25.9, -22.9], "range": [30.2, 25.9, 22.9], "range_without_RPBE": [0.0, 0.0, 0.0]}}}, "in_rev-vdW-DF2": {"apart": {"Ru(EtCp)(dmpd)*": "Ru to 5 Ru; C to 1 Ru (×3); C to 2 Ru (×3); H to 1 Ru", "H*": "H to 3 Ru"}, "along_the_path": {"before": {"eV_against_the_top_on_the_structures_mesh": -1.06, "parting_C34–H35_Å": 1.13, "bonded": "Ru to 5 Ru; C to 1 Ru (×3); C to 2 Ru (×3); H to 1 Ru"}, "top": {"eV_against_the_top_on_the_structures_mesh": 0.0, "parting_C34–H35_Å": 1.56, "bonded": "Ru to 5 Ru; C to 2 Ru (×3); C to 1 Ru (×2); H to 1 Ru; H to 2 Ru"}, "after": {"eV_against_the_top_on_the_structures_mesh": -0.48, "parting_C34–H35_Å": 2.66, "bonded": "Ru to 5 Ru; C to 1 Ru (×3); C to 2 Ru (×2); H to 1 Ru; H to 3 Ru"}}, "at_the_top": {"bonds_to_the_slab_Å": {"Ru1–Ru(s)": [2.62, 2.73, 2.74, 2.79, 2.97], "C2–Ru(s)": [2.23, 2.54], "C5–Ru(s)": [2.11], "C10–Ru(s)": [2.21, 2.23], "C13–Ru(s)": [2.17, 2.44], "H14–Ru(s)": [1.85], "C34–Ru(s)": [2.06], "H35–Ru(s)": [1.83, 1.88]}, "own_bonds_Å": {"C2–C5": 1.44, "C5–C6": 1.5, "C5–C10": 1.48, "Ru1–C12": 2.24, "C10–C12": 1.52, "C12–C13": 1.51, "C13–H14": 1.19, "C12–C16": 1.53, "C20–C24": 1.54, "Ru1–C27": 2.33, "C24–C27": 1.5, "Ru1–C28": 2.44, "C27–C28": 1.42, "Ru1–C30": 2.4, "C28–C30": 1.41, "Ru1–C32": 2.25, "C30–C32": 1.42, "Ru1–C34": 2.13, "C27–C34": 1.45, "C32–C34": 1.46}, "bader_charge_e": -0.34, "bader_charges_e": {"Ru1": 0.41, "C2": -0.21, "C5": -0.08, "C6": 0.03, "C10": -0.22, "C12": -0.09, "C13": -0.23, "C16": 0.03, "C20": 0.03, "C24": 0.06, "C27": -0.07, "C28": -0.06, "C30": -0.07, "C32": -0.1, "C34": -0.28}, "work_function_eV": {"the_layer_alone": 6.59, "with_it": 4.95}, "wavenumbers_cm-1": "669i 52 69 87 95 97 113 135 150 164 173 185 206 210 217 225 238 241 261 282 314 324 354 361 367 391 413 458 471 512 543 554 557 615 633 644 693 754 759 763 774 805 807 837 885 897 916 919 948 963 973 991 998 1003 1008 1030 1040 1043 1055 1092 1110 1121 1159 1164 1208 1227 1249 1273 1280 1301 1309 1326 1353 1363 1364 1389 1401 1421 1423 1427 1432 1433 1440 1442 1453 1454 2051 2569 2902 2913 2915 2923 2949 2957 2964 2985 2988 3016 3024 3027 3032 3062 3079 3162 3186", "to_the_nearest_spectators_Å": ["H31–O(l) 2.36", "H15–C(l) 2.57", "H7–O(l) 2.60"], "structure_Å": "Ru1 0.00 0.00 1.02; C2 3.55 -3.79 1.77; H3 2.60 -4.34 1.72; H4 4.36 -4.37 2.24; C5 3.58 -2.38 2.04; C6 4.70 -1.75 2.82; H7 4.87 -0.70 2.54; H8 4.46 -1.78 3.90; H9 5.64 -2.30 2.68; C10 2.44 -1.57 1.56; H11 2.68 -0.50 1.89; C12 0.97 -1.86 1.79; C13 0.16 -2.76 0.89; H14 0.89 -3.67 0.67; H15 -0.62 -3.21 1.53; C16 0.77 -2.28 3.26; H17 1.14 -3.31 3.37; H18 -0.29 -2.28 3.55; H19 1.35 -1.65 3.95; C20 2.08 3.02 4.04; H21 1.75 3.85 3.40; H22 1.42 2.98 4.91; H23 3.10 3.25 4.38; C24 2.07 1.69 3.26; H25 2.76 1.78 2.41; H26 2.44 0.87 3.90; C27 0.69 1.37 2.78; C28 -0.26 0.51 3.40; H29 -0.05 -0.14 4.24; C30 -1.52 0.63 2.77; H31 -2.42 0.10 3.07; C32 -1.41 1.60 1.74; H33 -2.23 2.05 1.18; C34 -0.01 2.03 1.69; H35 0.33 3.48 1.22; Ru(s) 0.40 0.36 -1.66; Ru(s) -2.15 0.47 -0.97; Ru(s) -0.83 -1.91 -0.85; Ru(s) 1.06 2.29 -0.04; Ru(s) 2.37 -0.10 -0.09; Ru(s) 3.65 -2.51 -0.06; Ru(s) 5.00 -4.79 -0.05; Ru(s) 0.41 -4.24 -1.02; Ru(s) -0.18 4.71 -0.04; O(l) -4.77 0.19 2.83; C(l) -2.99 -2.22 1.62; O(l) 6.36 0.47 0.77"}}, "notes": ["On the clean face's lowest proposed path DFT found no saddle, as it only falls towards the products, so there is no top to compare.", "In RPBE the reactant lies above the free molecule at this structure, so barriers and rates from that state mean little there."], "doubts": ["The barrier to getting through the layer from the gas has no estimate here, and may be what limits this step."], "run_times": ["a search for a fragment's layers with the learned potential PET-MAD (170 atoms): 7,143 s on 16 vCPUs (AMD EPYC).", "anneals by molecular dynamics, and relaxations with a learned potential, and not DFT (120 atoms): 60 s on one shared H100.", "relaxations with a learned potential, and not DFT (120 atoms): 2 s on one shared H100.", "rev-vdW-DF2 relaxation of a slab in our DFT code, 4 runs (120 atoms): 551 to 918 s each on 16 vCPUs (AMD EPYC, Intel Xeon).", "rev-vdW-DF2 single point on a slab in our DFT code, with a search for lower electronic states, 3 runs (120 to 155 atoms): 83 to 1,564 s each on 16 vCPUs (AMD EPYC, Intel Xeon).", "a search for a fragment's poses with the learned potential PET-MAD (135 atoms): 2,777 s on 16 vCPUs (AMD EPYC).", "a search for a step's saddles with the learned potential PET-MAD, 2 runs (135 to 155 atoms): 1,703 to 1,989 s each on 16 vCPUs (AMD EPYC).", "a search for a fragment's poses among spectators with the learned potential PET-MAD (155 atoms): 3,060 s on 16 vCPUs (Intel Xeon).", "rev-vdW-DF2 search for a saddle and its ends in our DFT code, with the learned potential PET-MAD choosing the steps (155 atoms): 3,896 s on 16 vCPUs (AMD EPYC).", "r²SCAN+rVV10 single point on a slab in our DFT code, with a search for lower electronic states, 2 runs (120 to 155 atoms): 347 to 1,995 s each on 16 vCPUs (AMD EPYC, Intel Xeon).", "optB88-vdW single point on a slab in our DFT code, with a search for lower electronic states, 2 runs (120 to 155 atoms): 124 to 231 s each on 16 vCPUs (AMD EPYC, Intel Xeon).", "RPBE single point on a slab in our DFT code, with a search for lower electronic states, 2 runs (120 to 155 atoms): 59 to 79 s each on 16 vCPUs (AMD EPYC).", "rev-vdW-DF2 force constants of an adsorbate by finite differences in our DFT code, 6 runs (155 atoms): 1,453 to 3,034 s each on 16 vCPUs (AMD EPYC, Intel Xeon)."]}